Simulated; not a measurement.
{"formula": "HfSb", "space_group": "P2_13", "property": "vacancy", "of": {"defect": "Hf vacancy", "charge": 0}, "method": {"name": "r²SCAN supercell, relaxed in a fixed cell", "program": "dft", "known_error": "In 25 pure metals the vacancy's energy was 0.3 eV from the measured one on average and up to 1.1 eV off; no alloy or metallic compound was checked, and of magnetic compounds only two oxides, whose O vacancies were 0.3 and 0.9 eV too high."}, "notes": ["It is in a supercell of 48 atoms that repeats every 9.7 Å.", "Its cell was run without spin, so no moment was looked for.", "In the compound the chemical potential of Hf is at most its element's, and wherever it is lower, the vacancy costs less by as much.", "The values leave out spin–orbit coupling.", "The remaining notes are on the crystal's structure and ground state.", "A real form can lie above another if it is made at high pressure or temperature. DFT can also misrank two forms, as r²SCAN puts rutile above anatase, and hcp Co above bcc."], "values": {"formation_energy_with_its_atom_put_in_its_element_eV": 2.2, "the_same_with_no_atom_moved_eV": 2.33, "element_as": "hcp Hf (space group P6_3/mmc)", "change_of_net_moment_muB": null}, "structure": {"cell": {"a": 5.611}, "sites": [["Hf", "4a", 0.1061, 0.1061, 0.1061], ["Sb", "4a", 0.4068, 0.4068, 0.4068]], "relaxed_in": "r²SCAN", "starting_structure": "a calculated one from the Materials Project"}, "ground_state": {"method": "r²SCAN", "program": "dft", "energy_above_hull_meV_per_atom": 12, "magnetic_order": "none"}, "notes_on_the_results": {"notes": ["Relaxing moves the nearest atoms: 7 Sb by 0.04 Å inwards on average; 6 Hf by 0.02 Å outwards on average.", "A learned potential (PET-OMat) gave DFT its first guess, and found no other low minimum by pushing the atoms around this vacancy.", "The remaining notes are on the crystal's structure and ground state.", "The crystal lies 12 meV per atom above another structure of this formula, one from the Materials Project in space group Cmcm."]}, "run_times": {"this_property": ["The learned potential PET-OMat, relaxations of a supercell with a vacancy (47 atoms, 1 defect position): 21 s on 16 vCPUs (AMD EPYC).", "r²SCAN relaxation in a fixed cell, 2 runs (18 k-points, 4 steps): 87 s (48 atoms) and 2.5 min (47 atoms) on 16 vCPUs (Intel Xeon).", "r²SCAN single point, 2 runs (8 atoms): 11 s (108 k-points) and 2.2 min (864 k-points) on 4 vCPUs (Intel Xeon).", "r²SCAN single point, 2 runs (47 atoms): 36 s (18 k-points) and 7.6 min (144 k-points) on 16 vCPUs.", "Together these used 3.5 vCPU-hours.", "Its runs, timed or not, include those on the perfect crystal, but not any shared ones behind its element's energy."]}}